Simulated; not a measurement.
{"formula": "Nb2Ru3Ge2", "space_group": "R3m", "property": "refractive index and optical absorption", "method": {"name": "r²SCAN by independent particles, moved to HSE06's gap, without excitons, local fields, phonons or spin–orbit coupling", "program": "dft", "known_error": "In our tests on 54 crystals with direct gaps over 1.2 eV, it missed the refractive index measured below the gap by 3% on average, while Abbe numbers were about a quarter too high, and absorption near the edge was often only half the measured."}, "notes": ["The onsets share the error of HSE06's gap. In our tests on 13 compounds of Ru, Rh or Os without moments, to which it gave under 2.3 eV, HSE06's gap was always wider than the measured one, by 0.35 eV on average.", "Coordinates of k are in the reciprocal axes of the conventional cell.", "The remaining notes are on the crystal's structure and ground state.", "In an intermetallic compound, boride, carbide or silicide of a transition metal, the gap in r²SCAN can be too wide as well as too narrow."], "values": {"refractive_index_at_long_wavelengths": 4.84, "electronic_permittivity": 23.5, "refractive_index_at_589_nm": 6.99, "refractive_index_at_589_nm_by_polarisation": {"across c": 6.96, "along c": 7.06}, "birefringence_at_long_wavelengths": 0.08, "birefringence_at_589_nm": 0.104, "abbe_number": null, "onset_of_direct_absorption_at_1_per_μm_eV": 1.44, "onset_above_band_gap_eV": 0.74, "onset_of_direct_absorption_at_10_per_μm_eV": 1.89, "direct_absorption_at_589_nm_per_μm": 34, "efficiency_of_an_ideal_solar_cell_0.5_μm_thick_by_direct_absorption_percent": 11.7}, "structure": {"cell": {"a": 4.29, "c": 20.887}, "sites": [["Nb", "3a", 0, 0, 0], ["Nb", "3a", 0, 0, 0.4899], ["Ru", "3a", 0, 0, 0.1223], ["Ru", "3a", 0, 0, 0.6185], ["Ru", "3a", 0, 0, 0.8713], ["Ge", "3a", 0, 0, 0.2527], ["Ge", "3a", 0, 0, 0.7411]], "relaxed_in": "r²SCAN", "starting_structure": "a calculated one from the Open Quantum Materials Database"}, "ground_state": {"method": "r²SCAN", "program": "dft", "energy_above_hull_meV_per_atom": 0, "magnetic_order": "none"}, "notes_on_the_results": {"notes": ["Every transition is moved up by 0.53 eV, which makes the least direct gap 1.42 eV, as in HSE06. The band gap in HSE06 is 0.70 eV, and without phonons nothing is absorbed between the two.", "The transition across r²SCAN's least direct gap, at the zone-boundary point k = (0, 0.5, 1), is weak: its Kane energy 2|p|²/m is 0.81 eV, as a mean over polarisations (0.61 across c and 1.2 along c). That is summed over the 2 transitions within about 0.03 eV of the lowest. The first transition at that point whose mean Kane energy is 1 eV or more lies 1.76 eV higher.", "The polarisations' onsets lie close together: their spread, from where one reaches 1 per μm to where all do, is 0.02 eV.", "Up to 8 eV, the mean ε₂, smoothed, has a peak of 35 at 3.4 eV.", "Light of 589 nm lies above the direct gap, so the index there is the real part of a complex one, which we haven't tested and which can change fast with the wavelength. The mean index doesn't rise from 656 nm to 486, where it is 6.45 and 5.79, so it has no Abbe number.", "Sunlight (AM1.5G) offers 60.4 mA/cm² above the band gap of 0.70 eV, of which a film 500 nm thick on a mirror, with no reflection at its front, absorbs 30.8 by direct transitions. With only the radiative loss of a perfect absorber with that gap, a film's efficiency would be 11.7%. With so indirect a gap a real film also absorbs with a phonon's help, as silicon does, and could be far more efficient."]}, "run_times": {"this_property": ["HSE06 single point with band energies (7 atoms, 196 k-points, bands at 4 k-points): 24 s on 16 vCPUs (AMD EPYC).", "r²SCAN single point with independent-particle optics, 2 runs (7 atoms, 256 k-points): 22 s (1 k-point for the optics, 35 empty bands) and 12 min (49 empty bands) on 4 vCPUs (AMD EPYC).", "Together these used 56 vCPU-minutes."]}}